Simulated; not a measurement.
{"formula": "Ta4Ni9Cu3", "space_group": "Pmm2", "property": "relaxed structure and formation energy", "method": {"name": "r²SCAN", "program": "dft", "known_error": "On alloys and other crystals with few anions or none in our tests, it missed measured formation enthalpies by 0.05 eV per atom and volumes by 1.5% on average. Its competing phases and elements may have used any of our builds. Put on one zero, their energies agreed within 0.13 meV per atom in nine of ten, but about one magnetic run in fifty ended in another state."}, "notes": ["A learned potential took the relaxation's first steps, and DFT finished it. No distortion of lower symmetry was looked for, except any that an order of spins or orbitals brings, so the crystal may be unstable against one.", "The values with spin–orbit coupling rest on a further run, with no atom moved. All the others leave it out.", "The hull is built from a list of measured and predicted phases of these elements, in the same method. Most of those were relaxed by a learned potential and then loosely by DFT, which in a few left the potential's cell as it was.", "In our tests the cohesive energies of 22 transition metals missed by 0.4 eV per atom on average, and a compound carries its elements' errors in proportion.", "The states at the Fermi level are averaged over about 0.1 eV.", "A label such as Ta1 counts that element's sites, in the structure's order.", "The formation energy is relative to bcc Ta, ferromagnetic fcc Ni and fcc Cu.", "Our list of phases has no other structure of this formula, so none was compared.", "The relaxed crystal is itself among the listed phases, one from the Materials Project."], "values": {"formation_energy_eV_per_atom": -0.243, "energy_above_hull_meV_per_atom": 24, "cohesive_energy_eV_per_atom": 5.58, "band_gap_eV": 0.0, "states_at_fermi_level_per_eV_per_atom": 0.45, "unenhanced_sommerfeld_coefficient_mJ_per_K2_per_mol_of_atoms": 1.06, "density_g_per_cm3": 12.24, "volume_Å3_per_atom": 12.23, "magnetic_order": "none", "formation_energy_with_spin_orbit_eV_per_atom": -0.248, "band_gap_with_spin_orbit_eV": 0.0, "states_at_fermi_level_with_spin_orbit_per_eV_per_atom": 0.44, "dimensions_of_bonding": 3, "is_polar": true, "nearest_neighbours_Å": {"Ni–Cu": 2.47, "Ni–Ni": 2.51, "Ta–Ni": 2.52}, "neighbours": {"Ta1": "10 Ni (2 at 2.52, 2 at 2.59 and 6 at 2.62 Å) and 2 Cu at 2.58 Å [anticuboctahedron]", "Ta2": "8 Ni (2 at 2.55 and 6 at 2.60 Å) and 4 Cu (2 at 2.57 and 2 at 2.65 Å) [anticuboctahedron]", "Ta3": "9 Ni at 2.52 to 2.62 Å and 3 Cu (1 at 2.63 and 2 at 2.65 Å) [anticuboctahedron]", "Ni1": "8 Ni (2 at 2.51, 4 at 2.59 and 2 at 2.61 Å) and 4 Ta (2 at 2.52 and 2 at 2.59 Å) [anticuboctahedron]", "Ni2 and Ni4": "2 Cu at 2.47 to 2.68 Å, 4 Ta at 2.52 to 2.62 Å and 6 Ni at 2.51 to 2.61 Å [anticuboctahedron]", "Ni3 and Ni5": "4 Cu at 2.49 to 2.65 Å, 4 Ta at 2.55 to 2.62 Å and 4 Ni at 2.57 to 2.62 Å [anticuboctahedron]", "Cu1 and Cu2": "8 Ni at 2.47 to 2.68 Å and 4 Ta at 2.57 to 2.65 Å [anticuboctahedron]"}, "shortest_distances_of_other_pairs_Å": {"Ta–Ta": 3.59, "Cu–Cu": 3.74}, "lowest_mixture_of_other_formulas": [{"formula": "TaNi3", "space_group": "I4/mmm", "share_of_atoms": 0.7, "formation_energy_eV_per_atom": -0.341, "structure_is_from": "the Materials Project"}, {"formula": "Cu", "share_of_atoms": 0.188}, {"formula": "Ta2Ni", "space_group": "I4/mcm", "share_of_atoms": 0.113, "formation_energy_eV_per_atom": -0.253, "structure_is_from": "the Materials Project"}], "energy_above_that_mixture_meV_per_atom": 24}, "structure": {"cell": {"a": 4.277, "b": 10.293, "c": 4.446}, "sites": [["Ta", "1a", 0, 0, 0], ["Ta", "1b", 0, 0.5, 0.0149], ["Ta", "2h", 0.5, 0.2451, 0.6862], ["Ni", "1c", 0.5, 0, 0.6708], ["Ni", "2g", 0, 0.1244, 0.513], ["Ni", "2g", 0, 0.3739, 0.5213], ["Ni", "2h", 0.5, 0.1231, 0.1841], ["Ni", "2h", 0.5, 0.3748, 0.1814], ["Cu", "1d", 0.5, 0.5, 0.6612], ["Cu", "2g", 0, 0.2502, 0.0395]], "relaxed_in": "r²SCAN", "before_relaxation": {"source": "a calculated one from the Materials Project", "space_group": "Pmm2", "cell": {"a": 4.318, "b": 10.363, "c": 4.483}, "sites": [["Ta", "1a", 0, 0, 0], ["Ta", "1b", 0, 0.5, 0.0139], ["Ta", "2h", 0.5, 0.2449, 0.6878], ["Ni", "1c", 0.5, 0, 0.6742], ["Ni", "2g", 0, 0.1246, 0.5136], ["Ni", "2g", 0, 0.3734, 0.5201], ["Ni", "2h", 0.5, 0.1226, 0.185], ["Ni", "2h", 0.5, 0.3749, 0.1818], ["Cu", "1d", 0.5, 0.5, 0.6633], ["Cu", "2g", 0, 0.2501, 0.0371]]}}, "notes_on_the_results": {"notes": ["No lower state came from starting with parallel spins."]}, "run_times": {"relaxation_and_ground_state": ["The learned potential PET-OMat, first guess at the structure, which DFT may not use (16 atoms): 10 s on 4 vCPUs (AMD EPYC).", "r²SCAN single point, 4 runs (16 atoms): from 38 s (48 k-points, spin-polarised) to 83 s (432 k-points) on 4 vCPUs, summing to 3.7 min.", "r²SCAN single point (16 atoms, 168 k-points, spin-polarised, light settings): 23 s on 16 vCPUs (AMD EPYC).", "r²SCAN relaxation (16 atoms, 196 k-points, 5 steps): 66 s on 4 vCPUs (Intel Xeon 6975P-C).", "r²SCAN single point with band energies (16 atoms, 240 k-points, bands at 225 k-points): 1.9 min on 4 vCPUs (Intel Xeon 6975P-C).", "r²SCAN single point with density of states (16 atoms, 147 k-points, 1,176-point k-mesh for the density of states): 67 s on 4 vCPUs (Intel Xeon Platinum 8488C).", "r²SCAN+SOC single point with density of states (16 atoms, 147 k-points, 1,176-point k-mesh for the density of states): 3.1 min on 16 vCPUs (AMD EPYC).", "Together these used 88 vCPU-minutes."]}}